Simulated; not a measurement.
{"formula": "Rh2(SO4)3", "space_group": "R-3", "property": "effective masses", "method": {"name": "r²SCAN without spin–orbit coupling or phonons, as the bare bands' conductivity masses, averaged over each edge's carriers at 300 K", "program": "The DFT code and BoltzTraP2 26.3.1"}, "notes": ["A carrier's mass is the harmonic mean over directions.", "The distance to the next band is the least at one k-point, among the states within 0.1 eV of the edge.", "Coordinates of k are in the reciprocal axes of the conventional cell.", "The remaining notes are on the crystal's structure and ground state.", "In our tests on compounds of Rh, Ir, Pd, Pt or Au with oxygen or a halogen, the gap in r²SCAN was typically 30 to 50% narrower than HSE06's, which may itself be too wide."], "caution": "Some of these results are doubtful; see the notes after them.", "values": {"electron_mass_mₑ": 5.8, "electron_masses_by_direction_mₑ": {"in the ab plane": 5.6, "along c": 6.0}, "electron_density_of_states_mass_mₑ": 12, "effective_density_of_conduction_states_at_300_K_per_cm3": 1.1e+21, "conduction_bottom_at": "Γ", "distance_to_the_next_conduction_band_eV": 0.0, "hole_mass_mₑ": 16, "hole_masses_by_direction_mₑ": {"in the ab plane": 14, "along c": 22}, "hole_density_of_states_mass_mₑ": 19, "effective_density_of_valence_states_at_300_K_per_cm3": 2.1e+21, "valence_top_at": "near k = (0.53, −0.05, 0.07)", "distance_to_the_next_valence_band_eV": 0.01}, "structure": {"cell": {"a": 8.128, "c": 22.187}, "sites": [["Rh", "6c", 0, 0, 0.1432], ["Rh", "6c", 0, 0, 0.346], ["S", "18f", 0.0021, 0.2933, 0.7495], ["O", "18f", 0.0021, 0.7873, 0.1909], ["O", "18f", 0.0529, 0.2163, 0.0869], ["O", "18f", 0.0976, 0.2357, 0.3999], ["O", "18f", 0.0963, 0.5279, 0.3701]], "relaxed_in": "r²SCAN", "starting_structure": "a calculated one from the Materials Cloud three-dimensional crystals database, as copied in the data set Massive Atomic Diversity"}, "ground_state": {"method": "r²SCAN", "program": "dft", "energy_above_hull_meV_per_atom": 0, "magnetic_order": "none"}, "notes_on_the_results": {"notes": ["Two bands meet at the conduction bottom.", "The gap of these bands, 1.98 eV, is well under HSE06's with spin–orbit coupling, 3.62, but HSE06 can overstate the gaps of such compounds, so either may be the nearer."], "on_the_method": {"known_error": "We have no test on bands as narrow as its electrons' and holes', whose masses depend strongly on the functional, and whose real carriers often hop as small polarons."}}, "run_times": {"this_property": ["r²SCAN single point with band energies, 5 runs (34 atoms, 25 k-points): from 8 s (bands at 23 k-points) to 52 s (bands at 320 k-points) on 16 vCPUs (AMD EPYC), summing to 2.8 min.", "r²SCAN single point with band energies (34 atoms, 25 k-points, bands at 2 k-points): 7 s on 4 vCPUs (AMD EPYC).", "BoltzTraP2, band interpolation and Boltzmann transport (34 atoms, 13 bands, 308 irreducible k-points): 6 s on 4 vCPUs (AMD EPYC).", "Together these used 46 vCPU-minutes."]}}